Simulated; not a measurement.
{"formula": "TlHgIrCl6", "space_group": "P312", "property": "effective masses", "method": {"name": "r²SCAN+rVV10 without spin–orbit coupling or phonons, as the bare bands' conductivity masses, averaged over each edge's carriers at 300 K", "program": "The DFT code and BoltzTraP2 26.3.1", "known_error": "We have no test on the edges of a gap that may lie between d levels, whose masses depend strongly on the functional."}, "notes": ["A carrier's mass is the harmonic mean over directions.", "The distance to the next band is the least at one k-point, among the states within 0.1 eV of the edge.", "Spin–orbit coupling on its heavy atoms can change the masses markedly.", "Coordinates of k are in the reciprocal axes of the conventional cell.", "The remaining notes are on the crystal's structure and ground state.", "In our tests on compounds of Rh, Ir, Pd, Pt or Au with oxygen or a halogen, the gap in r²SCAN+rVV10 was typically 30 to 50% narrower than HSE06's, which may itself be too wide.", "With spin–orbit coupling a gap in r²SCAN+rVV10 is usually too narrow, so it needn't be nearer the real one than the gap without."], "structure": {"cell": {"a": 6.632, "c": 6.64}, "sites": [["Tl", "1a", 0, 0, 0], ["Hg", "1d", "1/3", "2/3", 0.5], ["Ir", "1f", "2/3", "1/3", 0.5], ["Cl", "6l", 0.3846, 0.0401, 0.7046]], "relaxed_in": "r²SCAN+rVV10", "starting_structure": "a calculated one from the Alexandria database"}, "values": {"electron_mass_mₑ": 0.76, "electron_masses_by_direction_mₑ": {"in the ab plane": 0.82, "along c": 0.67}, "electron_density_of_states_mass_mₑ": 1.2, "effective_density_of_conduction_states_at_300_K_per_cm3": 3.1e+19, "conduction_bottom_at": "near k = (0.66, −0.33, 0.39)", "distance_to_the_next_conduction_band_eV": 0.63, "hole_mass_mₑ": 2.0, "hole_masses_by_direction_mₑ": {"in the ab plane": 2.7, "along c": 1.3}, "hole_density_of_states_mass_mₑ": 3.3, "effective_density_of_valence_states_at_300_K_per_cm3": 1.5e+20, "valence_top_at": "near k = (0.32, 0.32, 0.18)", "distance_to_the_next_valence_band_eV": 0.1}, "ground_state": {"method": "r²SCAN+rVV10", "program": "dft", "energy_above_hull_meV_per_atom": 34, "magnetic_order": "none"}, "run_times": {"this_property": ["r²SCAN+rVV10 single point with band energies, 2 runs (9 atoms, 4×4×4 k-mesh): 13 s (bands at 2 k-points) and 25 s (bands at 44 k-points) on 4 vCPUs (Intel Xeon).", "r²SCAN+rVV10 single point with band energies, 4 runs (9 atoms, 4×4×4 k-mesh): from 5 s (bands at 108 k-points) to 13 s (bands at 320 k-points) on 16 vCPUs, summing to 33 s.", "BoltzTraP2, band interpolation and Boltzmann transport (9 atoms, 4 bands, 327 irreducible k-points): 5 s on 4 vCPUs (Intel Xeon).", "Together these used 12 vCPU-minutes."]}}